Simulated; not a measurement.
{"formula": "Sc3Co", "space_group": "Immm", "property": "orbital make-up of the electronic states", "method": {"name": "r²SCAN, with Löwdin's projections of the states", "program": "our DFT code", "known_error": "In our tests on 61 crystals, our DFT code and VASP agreed within 0.05 eV on a centre and 1 point on a share nine times in ten, but another choice of orbitals often changes a share by 10 to 60% of itself, and typically moves a centre by 0.1 eV, or by 0.3 for an early metal's d and 0.7 for a metal's p."}, "notes": ["Our DFT code projects the states on free atoms' orbitals, made orthogonal by Löwdin's method, and our own script averages over energy, so counts and shares are approximate.", "A shell's centre is the mean energy of the middle 80% of its filled states, over all its element's atoms, and its marks are the means around their 10% and 90% points. Its count includes its share of the bonds, so a formally empty shell has one too.", "Energies are from the Fermi level, and states are counted down to −12 eV, or −17 for Sc 3d. A shell may have gaps between its marks, so its centre is a mean and needn't be a level. Weight in a distant band can pull a mark far out, and the centre too.", "Densities of states are of both spins, and are converged to about 5%, except beside narrow peaks and in dips. Those at the Fermi level are averaged over about 0.1 eV, so beside a steep edge they take in its tail.", "The rest of the states lies in shells that aren't named, such as most elements' outer s, or in no orbital, as between the atoms. Most metals' empty p shells aren't projected on, so their neighbours' counts and shares take in part of that weight.", "The d shell of Sc is wide enough to take in part of the neighbours' states, so its weight in the filled states and at the Fermi level can be too high.", "The remaining notes are on the crystal's structure and ground state.", "r²SCAN puts the magnetic metals Cr, Fe and Co too low in energy beside many of their compounds, so one that has been made can seem unstable, most of all where that element is among its competing phases.", "r²SCAN can give a metal moments that are too large, or that the real one lacks, and can choose the wrong order."], "structure": {"cell": {"a": 3.301, "b": 4.866, "c": 9.939}, "sites": [["Sc", "2a", 0, 0, 0], ["Sc", "4j", 0.5, 0, 0.2988], ["Co", "2c", 0.5, 0.5, 0]], "relaxed_in": "r²SCAN", "starting_structure": "a calculated one from the Alexandria database"}, "values": {"filled_shells": {"Sc 3d": {"electrons_per_atom": 1.9, "centre_eV": -1.22, "lower_mark_eV": -2.7, "upper_mark_eV": -0.2}, "Co 3d": {"electrons_per_atom": 7.9, "centre_eV": -1.95, "lower_mark_eV": -2.8, "upper_mark_eV": -1.0}}, "states_at_the_fermi_level_per_eV_per_atom": 0.9, "mean_states_per_eV_per_atom_in_ranges_from_the_fermi_level": {"−1.5 to 0 eV": 1.18, "−0.3 to 0 eV": 0.88, "0 to 0.3 eV": 0.9, "0 to 1.5 eV": 1.08}, "shares_at_the_fermi_level_percent": {"Sc 3d": 73, "Co 3d": 6, "the rest": 21}, "states_at_the_fermi_level_per_eV_per_atom_of_its_element": {"Sc 3d": 0.88, "Co 3d": 0.22}}, "ground_state": {"method": "r²SCAN", "program": "our DFT code", "energy_above_hull_meV_per_atom": 35, "magnetic_order": "ferrimagnetic"}, "notes_on_the_results": {"notes": ["Within 1.5 eV of the Fermi level the density of states, per eV and atom and averaged over about 0.1 eV, is highest (2.01) at −1.40 eV. It stays above half of that from −2.88 to −1.23 eV, which reaches beyond those 1.5 eV. Within 1.5 eV of the Fermi level it is lowest (0.56) at +0.60 eV.", "The remaining notes are on the crystal's structure and ground state.", "Another structure of this formula, one built by analogy with a form of Y₃Co, in space group P2_12_12_1, lies 19 meV per atom below the crystal.", "Another structure of this formula, in space group Pnma, lies 16 meV per atom below the crystal."]}, "run_times": {"this_property": ["Our DFT code, r²SCAN single point with density of states (4 atoms, 11×11×11 k-mesh, 21×21×21 k-mesh for the density of states, spin-polarised): 39 s on 16 vCPUs (Intel Xeon)."]}}